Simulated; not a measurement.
{"formula": "Ce(SH)2Cl", "space_group": "P2_1/m", "property": "Bader charges", "method": {"name": "r²SCAN, with Bader's analysis of the density", "program": "our DFT code", "known_error": "In our tests on over 100 crystals, our DFT code's and VASP's mean charges of an element differed by 0.01 e in the median, and by about 0.3 e at most, in perchlorates, where our DFT code's match a calculation with all the electrons."}, "notes": ["A Bader charge is not an oxidation state: in a salt it's usually smaller, and in an alloy it also counts how the atoms share the space.", "Our own script averages the atoms' charges, and gives any maximum of the density on a bond between two like atoms of a non-metal or metalloid to those atoms.", "The remaining notes are on the crystal's structure and ground state.", "r²SCAN leaves the 4f electron of trivalent Ce at the Fermi level, which can make an insulator a metal. A partly filled 4f shell has several states in r²SCAN, and a calculation can end in one that is up to 0.1 eV per atom above the lowest.", "r²SCAN can choose the wrong magnetic order, or give one to a crystal that really has none."], "caution": "The crystal's structure or ground state is in some doubt; see the notes after the results.", "structure": {"cell": {"a": 7.761, "b": 4.376, "c": 7.754, "beta": 118.73}, "sites": [["Ce", "2e", 0.1638, 0.25, 0.3365], ["H", "2e", 0.2655, 0.25, 0.8996], ["H", "2e", 0.6048, 0.25, 0.8646], ["S", "2e", 0.1022, 0.25, 0.918], ["S", "2e", 0.5843, 0.25, 0.6827], ["Cl", "2e", 0.8077, 0.25, 0.3913]], "relaxed_in": "r²SCAN", "starting_structure": "a calculated one, made by putting other elements into a structure from the Materials Project or the Crystallography Open Database and relaxing it with the learned potential PET-OMat"}, "values": {"mean_charges_e": {"Ce": 2.01, "H": -0.03, "S": -0.6, "Cl": -0.74}, "mean_basin_volumes_Å3": {"Ce": 19.6, "H": 7.6, "S": 25.3, "Cl": 28.4}}, "ground_state": {"method": "r²SCAN", "program": "our DFT code", "energy_above_hull_meV_per_atom": 0, "magnetic_order": "antiferromagnetic", "kind_of_order_is_decided_in_this_method": false}, "notes_on_the_results": {"notes": ["The remaining notes are on the crystal's structure and ground state.", "The magnetic order is undecided, since the states that were compared may fill their orbitals differently.", "In its magnetic order, a distortion shifts atoms by up to 0.01 Å, which is averaged out in the structure that is given.", "Beside the open 4f shell of trivalent Ce, the gap in r²SCAN usually opens at the 4f levels, and one of this size was typically a third of HSE06's in our tests."]}, "run_times": {"this_property": ["Our DFT code, r²SCAN single point with Bader charges (24 atoms, 120 k-points, spin-polarised): 12 min on 16 vCPUs (Intel Xeon)."]}}